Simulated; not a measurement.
{"formula": "Sc4RhPd2In", "space_group": "R-3m", "property": "plasma frequency and Fermi velocity", "method": {"name": "r²SCAN", "program": "The DFT code and BoltzTraP2 26.3.1", "known_error": "In our tests on 28 metals, its plasma frequencies missed the measured ones by 13% in the median and were mostly too high, most of all in the magnets Fe and FeSn, at 1.7 and 2.6 times the measured."}, "notes": ["BoltzTraP2 interpolated the bands from 8570 irreducible k-points. The sums over the Fermi surface are at 300 K, without spin–orbit coupling. The plasma frequency is Drude's, unscreened. All electrons are taken to have one mean free path λ, which isn't calculated. Correlations that make electrons heavier are left out."], "values": {"plasma_frequency_eV": 3.63, "rms_fermi_velocity_1e5_m_per_s": 4.53, "resistivity_times_mean_free_path_1e-16_ohm_m2": 18.4, "lowest_plasma_frequency_eV": 3.47, "highest_plasma_frequency_eV": 3.71, "resistivity_times_mean_free_path_along_best_axis_1e-16_ohm_m2": 17.8, "resistivity_times_mean_free_path_along_worst_axis_1e-16_ohm_m2": 19.7}, "structure": {"cell": {"a": 4.731, "c": 23.113}, "sites": [["Sc", "6c", 0, 0, 0.1156], ["Sc", "6c", 0, 0, 0.3683], ["Rh", "3a", 0, 0, 0], ["Pd", "6c", 0, 0, 0.2448], ["In", "3b", 0, 0, 0.5]], "relaxed_in": "r²SCAN", "starting_structure": "a calculated one from the Alexandria database"}, "ground_state": {"method": "r²SCAN", "program": "dft", "energy_above_hull_meV_per_atom": 41, "magnetic_order": "none"}, "notes_on_the_results": {"notes": ["The plasma frequency is 3.71 eV in the ab plane and 3.47 along c, with a root mean square of 3.63. On their own k-mesh, these sums have 0.46 states per eV and atom at the Fermi level.", "The resistivity times λ is 17.8 × 10⁻¹⁶ Ω m² in the ab plane and 19.7 along c, with a harmonic mean of 18.4."]}, "run_times": {"this_property": ["r²SCAN single point with band energies, 2 runs (8 atoms, 338 k-points): 12 s (bands at 144 k-points) and 14 s (bands at 58 k-points) on 4 vCPUs (AMD EPYC).", "r²SCAN single point with band energies, 15 runs (8 atoms, 338 k-points): from 12 s (bands at 320 k-points) to 32 s (bands at 1,429 k-points) on 16 vCPUs (AMD EPYC), summing to 5.6 min.", "BoltzTraP2, band interpolation and Boltzmann transport, 5 runs (8 atoms): from 5 s (5 bands, 58 irreducible k-points) to 60 s (6 bands, 2,891 irreducible k-points) on 4 vCPUs (AMD EPYC), summing to 92 s.", "BoltzTraP2, band interpolation and Boltzmann transport (8 atoms, 6 bands, 8,570 irreducible k-points): 5.6 min on 32 vCPUs (AMD EPYC).", "Together these used 4.6 vCPU-hours."]}}